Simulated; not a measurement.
{"property": "how strain changes a hop's barrier", "host": "cuprite Cu2O", "formula": "Cu2O", "defect": "an interstitial H", "symbol": "H_i", "method": "Plane-wave PAW DFT, in a supercell of 120 sites with one k-point away from Γ, Gaussian smearing of 0.01 eV and no symmetry, at 0 K and without vibrations, dispersion or spin–orbit coupling. The starts are the lowest form and the highest saddle of the lowest path for long-range travel that a search with elastic bands had found in r²SCAN, without strain and with an older build. r²SCAN relaxed the atoms to 0.005 eV/Å without strain, and to 0.01 at each strain of the series. The saddle, to twice those forces, came from a minimum-mode search that tested its curvature and order once but not its ends, and was mostly followed by relaxations across that mode and our own Newton steps along it. HSE06, PBEsol and DD-r²SCAN each moved the atoms again, without strain. Each method has its own lattice and elastic constants, and its cutoff's middle is 570 eV in r²SCAN, 510 eV in HSE06, 510 eV in PBEsol and 570 eV in DD-r²SCAN. DD-r²SCAN is a dielectric-dependent global hybrid on r²SCAN, whose 12.1% of exact exchange is the inverse of r²SCAN's optical permittivity. Each relaxed cell was searched for lower electronic states. A strained one starts from the unstrained structure and magnetic order, so another form may come lower under strain. Dipoles come from the stress less the perfect supercell's, averaged over the defect's own symmetry. Charged formation energies have Kumagai and Oba's correction, with r²SCAN's static permittivity and its slope in the strain. Their dipoles take the band edge's own slope, in place of the program's estimated offset. A barrier is a plain difference of energies.", "known_error": "This kind missed its check against measurements. The main methods missed five measured migration volumes, all small, by 93% of their mean size on average. Only one was in a host with a gap, germanium, where r²SCAN has the right sign but over twice the size. No saddle's anisotropy was checked. A migration volume can depend on the supercell's size, mostly in oxides and Ge. In r²SCAN a larger supercell changed 13 of 77 migration volumes by over 10% and 0.5 Å³, with a median of 19% among those. Ten of them were among the 32 in oxides, and two among the five in Ge.", "definitions": "Strain and stress are positive in tension. The conventional cell's a lies along x and its b in the plane of x and y, and tensors are listed as xx, yy, zz, yz, xz and xy. The elastic dipole is minus the formation energy's slope in the strain, with the atoms' chemical potentials fixed. The relaxation volume is that energy's slope in the pressure, where 1 Å³ is 6.24 meV/GPa. It's the crystal's change of volume at a fixed number of sites. An atom's listed neighbours are only its nearest, and may leave out bonds that are over about a tenth longer. A charged defect's values depend on where its electrons go, and have the Fermi level tied to the valence band's top unless they name the conduction band. Where a strain splits either edge, dipoles and slopes take its mean. The barrier is the saddle's energy over the lowest form's, which needn't lie beside it, and leaves out the defect's formation. The migration dipole is the saddle's less the mean over the lowest form's orientations, and a positive migration volume means that pressure raises the barrier. Under biaxial strain the crystal is a film on the named plane with a free face, and under uniaxial stress a bar along the named direction with free sides, both by linear elasticity. Slopes are for the printed orientation under each equivalent plane or direction. The series takes at each sign the one that lowers the energy most, as if the defect could turn, and does so for the form and the saddle separately, so it gives the easiest copy of this hop, which needn't be enough for long-range travel. The barrier's slopes hold only while a strain splits the lowest form's orientations by less than kT.", "notes": ["This charge needn't be the stable one at a given Fermi level.", "HSE06 has no value for the lowest form, since its spin was shared out differently.", "HSE06 has no value for the saddle, since its spin was shared out differently."], "host_crystal": {"space_group": "Pn-3m", "a_b_c_Å": {"r²SCAN": [4.247, 4.247, 4.247], "HSE06": [4.282, 4.282, 4.282], "PBEsol": [4.224, 4.224, 4.224], "DD-r²SCAN": [4.249, 4.249, 4.249]}, "volume_per_atom_Å3": {"r²SCAN": 12.77, "HSE06": 13.08, "PBEsol": 12.56, "DD-r²SCAN": 12.78}, "bulk_modulus_GPa": {"r²SCAN": 128, "HSE06": 114, "PBEsol": 132, "DD-r²SCAN": 126}, "elastic_constants_in_r²SCAN_GPa": {"C11": 140, "C12": 122, "C44": 6}, "band_gap_eV": {"r²SCAN": 0.79, "HSE06": 1.97, "PBEsol": 0.56, "DD-r²SCAN": 1.83}, "gap_under_pressure_meV_per_GPa": {"r²SCAN": 18.2, "HSE06": 23.9, "PBEsol": 18.3, "DD-r²SCAN": 20.7}}, "lowest_form": {"charge": 1, "net_spin_μB": 0, "structure_in_r²SCAN": {"point_group_within_0.1_Å": "-42m", "in_words": "One H lies between the sites, with 4 Cu at 1.80 to 1.81 Å.", "nearest_atoms_Å": ["H 0.00 0.00 0.00", "Cu -0.98 -1.15 -0.99", "Cu -0.98 1.15 0.98", "Cu 0.99 -1.15 0.98", "Cu 0.99 1.15 -0.98"]}, "Bader_charges_and_volumes_in_r²SCAN": "H -0.25 e and 4.4 Å³; the perfect host's Cu +0.57 e and 13.9 Å³; the perfect host's O -1.15 e and 10.5 Å³", "elastic_dipole_eV": {"r²SCAN": [0.3, 1.6, 0.3, 0.0, 0.0, 0.0], "PBEsol": [0.3, 1.4, 0.3, 0.0, 0.0, 0.0], "DD-r²SCAN": [0.3, 1.8, 0.3, 0.0, 0.0, 0.0]}, "relaxation_volume_Å3": {"r²SCAN": 0.9, "PBEsol": 0.8, "DD-r²SCAN": 1.0}, "relaxation_volume_with_the_Fermi_level_at_the_conduction_band_Å3": {"r²SCAN": 3.9, "PBEsol": 3.8, "DD-r²SCAN": 4.4}}, "saddle": {"charge": 1, "net_spin_μB": 0, "structure_in_r²SCAN": {"point_group_within_0.1_Å": "222", "in_words": "One H lies between the sites, with 2 Cu at 1.59 Å.", "nearest_atoms_Å": ["H 0.00 0.00 0.00", "Cu -1.14 0.02 1.11", "Cu 1.12 0.00 -1.13"]}, "Bader_charges_and_volumes_in_r²SCAN": "H -0.17 e and 4.7 Å³", "elastic_dipole_eV": {"r²SCAN": [2.1, 1.4, 2.1, 0.0, 0.1, 0.0], "PBEsol": [1.9, 1.3, 1.9, 0.0, 0.0, 0.0], "DD-r²SCAN": [2.1, 1.7, 2.1, 0.0, 0.2, 0.0]}, "relaxation_volume_Å3": {"r²SCAN": 2.3, "PBEsol": 2.1, "DD-r²SCAN": 2.5}, "relaxation_volume_with_the_Fermi_level_at_the_conduction_band_Å3": {"r²SCAN": 5.2, "PBEsol": 5.0, "DD-r²SCAN": 5.8}}, "hop": {"largest_moves_between_its_ends": "H by (0.0, -2.2, 0.0) Å", "barrier_eV": {"r²SCAN": 0.27, "PBEsol": 0.28, "DD-r²SCAN": 0.23}, "migration_dipole_eV": {"r²SCAN": [1.3, 0.7, 1.3, 0.0, 0.1, 0.0], "PBEsol": [1.3, 0.6, 1.3, 0.0, 0.0, 0.0], "DD-r²SCAN": [1.3, 0.9, 1.3, 0.0, 0.2, 0.0]}, "migration_volume_Å3": {"r²SCAN": 1.4, "PBEsol": 1.3, "DD-r²SCAN": 1.4}, "slopes_of_the_barrier": {"meV_per_%_of_biaxial_strain": {"(0 0 1), (1 0 0)": {"r²SCAN": 3, "PBEsol": 4, "DD-r²SCAN": 1}, "(0 1 0)": {"r²SCAN": -14, "PBEsol": -15, "DD-r²SCAN": -10}}, "meV_per_%_of_strain_under_uniaxial_stress": {"[1 1 0], [1 -1 0], [0 1 1], [0 1 -1]": {"r²SCAN": 1, "PBEsol": 1, "DD-r²SCAN": 0}, "[1 0 1]": {"r²SCAN": -5, "PBEsol": -3, "DD-r²SCAN": -6}, "[1 0 -1]": {"r²SCAN": -1, "PBEsol": -2, "DD-r²SCAN": 0}}}, "classical_rates_with_an_assumed_prefactor_of_1e13_per_s": {"at_400_°C": {"log10_of_hops_per_s": {"r²SCAN": 11.0, "PBEsol": 10.9, "DD-r²SCAN": 11.3}, "factor_at_1_GPa_of_pressure": {"r²SCAN": 0.86, "PBEsol": 0.87, "DD-r²SCAN": 0.86}, "range_of_the_methods_in_decades": 0.4}}}, "agreement_of_the_methods": "Each of the defect's volumes and slopes has 3 methods. Of the 6 that aren't close to zero, they agree on every sign, and their range is a median 15% of the largest size.", "series_in_r²SCAN": {"hydrostatic_pressure": {"volume_change_%": [-1.5, 0.0, 1.5], "pressure_GPa": [1.99, 0.0, -1.85], "lowest_form": {"mean_distance_from_H_to_its_4_nearest_Cu_Å": [1.803, 1.805, 1.807]}, "saddle": {"mean_distance_from_H_to_its_2_nearest_Cu_Å": [1.593, 1.592, 1.591]}, "barrier_eV": [0.291, 0.273, 0.257]}, "biaxial_strain_on_(0 0 1)_unless_another_is_named": {"strain_%": [-2.0, -1.0, 0.0, 1.0, 2.0], "stress_GPa": [-0.95, -0.48, 0.0, 0.48, 0.97], "volume_change_per_unit_strain": 0.25, "lowest_form": {"plane": ["(0 1 0)", "(0 1 0)", null, "(0 0 1)", "(0 0 1)"], "mean_distance_from_H_to_its_4_nearest_Cu_Å": [1.806, 1.805, 1.805, 1.806, 1.807]}, "saddle": {"plane": ["(0 0 1)", "(0 0 1)", null, "(0 1 0)", "(0 1 0)"], "mean_distance_from_H_to_its_2_nearest_Cu_Å": [1.597, 1.595, 1.592, 1.597, 1.602]}, "barrier_eV": [0.321, 0.297, 0.273, 0.27, 0.266]}, "uniaxial_stress_along_[1 1 0]_unless_another_is_named": {"strain_%": [-1.0, 0.0, 1.0], "stress_GPa": [-0.2, 0.0, 0.2], "volume_change_per_unit_strain": 0.05, "lowest_form": {"direction": ["[1 0 1]", null, "[1 1 0]"], "mean_distance_from_H_to_its_4_nearest_Cu_Å": [1.805, 1.805, 1.805]}, "saddle": {"direction": ["[1 1 0]", null, "[1 0 1]"], "mean_distance_from_H_to_its_2_nearest_Cu_Å": [1.592, 1.592, 1.59]}, "barrier_eV": [0.275, 0.273, 0.271]}}, "run_times": ["r²SCAN relaxation and search for lower states of the perfect supercell, in the DFT code (120 atoms): 319 s on 8 vCPUs (AMD EPYC).", "r²SCAN relaxation and search for lower states, in the DFT code (121 atoms): 619 s on 8 vCPUs (AMD EPYC).", "r²SCAN relaxations and searches for lower states under strain of the perfect supercell, in the DFT code, 5 runs (120 atoms): 591 to 1,272 s each on 8 vCPUs (AMD EPYC).", "r²SCAN relaxations and searches for lower states under strain, in the DFT code (121 atoms): 5,147 s on 8 vCPUs (AMD EPYC).", "r²SCAN saddle search and search for lower states, in the DFT code (121 atoms): 1,610 s on 8 vCPUs (AMD EPYC).", "r²SCAN saddle searches and searches for lower states under strain, in the DFT code (121 atoms): 6,498 s on 8 vCPUs (AMD EPYC).", "HSE06 relaxation and search for lower states of the perfect supercell, in the DFT code (120 atoms): 37 s on one H200.", "HSE06 relaxation and search for lower states, in the DFT code (121 atoms): 122 s on one H200.", "HSE06 saddle search and search for lower states, in the DFT code (121 atoms): 80 s on one H200.", "PBEsol relaxation and search for lower states of the perfect supercell, in the DFT code (120 atoms): 108 s on 8 vCPUs (AMD EPYC).", "PBEsol relaxation and search for lower states, in the DFT code (121 atoms): 99 s on 8 vCPUs (AMD EPYC).", "PBEsol saddle search and search for lower states, in the DFT code (121 atoms): 125 s on 8 vCPUs (AMD EPYC).", "DD-r²SCAN relaxation and search for lower states of the perfect supercell, in the DFT code (120 atoms): 50 s on one H100.", "DD-r²SCAN relaxation and search for lower states, in the DFT code (121 atoms): 55 s on one H100.", "DD-r²SCAN saddle search and search for lower states, in the DFT code (121 atoms): 158 s on one H200."]}